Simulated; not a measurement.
{"formula": "Ca6AgAu", "space_group": "I4/mmm", "property": "Mössbauer parameters", "of": {"nucleus": "197Au"}, "method": {"name": "r²SCAN", "program": "dft", "known_error": "In our tests on ten salts, and no alloy, its splittings missed the measured ones by 0.4 mm/s on average, and by as much where they were small."}, "notes": ["The parameters are for atoms at rest. They are calculated with harder PAW data than usual. Velocities are for the γ ray of 77.3 keV. The splitting has the sign of eQVzz, for the ground level's tabulated quadrupole moment Q of +547 mb (Stone, IAEA, INDC(NDS)-0833, 2021).", "Spin–orbit coupling is left out, which can move the gradients at and beside Au. In our tests it moved some heavy elements' by next to nothing, and Bi's in Bi₂Se₃ by over half.", "The line was fitted to shifts from −1.47 to +2.45 mm/s, so one outside that range may be further off."], "structure": {"cell": {"a": 5.263, "c": 19.113}, "sites": [["Ca", "4e", 0, 0, 0.2494], ["Ca", "8g", 0, 0.5, 0.0913], ["Ag", "2a", 0, 0, 0], ["Au", "2b", 0, 0, 0.5]], "relaxed_in": "r²SCAN", "starting_structure": "a calculated one from the Alexandria database"}, "values": {"sites": {"Au": {"isomer_shift_mm_per_s": null}}}, "ground_state": {"method": "r²SCAN", "program": "dft", "energy_above_hull_meV_per_atom": 55, "magnetic_order": "none"}, "notes_on_the_results": {"notes": ["At Au the isomer shift comes out as +6.42 mm/s.", "At Au the calculation gives a quadrupole splitting of +0.01 mm/s, from Vzz = +0.048 along c and η = 0 (a coarser mesh of k-points changes it by 0.02 mm/s), with Vzz in 10²¹ V/m². The mesh changes the quadrupole splitting by more than its size, so it isn't given as a value.", "By Löwdin's projections, Au's d orbitals hold 9.70 electrons, and dxy + dx²−y² − (dxz + dyz)/2 − dz² is 0.00, with z along the axis of Vzz. These counts move charge from anions to cations, so they compare only between sites with like neighbours, and to about 0.03 electron. A positive imbalance makes Vzz more positive, but uneven p orbitals, which aren't counted, often outweigh it.", "The isomer shift is against a source in Pt, from the density at the nucleus by a straight line that is fitted to the measured shifts of 12 sites. It misses those by nearly a fifth of their range, so the shift isn't given as a value."]}, "run_times": {"this_property": ["r²SCAN single point with electric field gradients (8 atoms, 1,728 k-points, 800 eV cutoff): 40 s on 16 vCPUs (AMD EPYC).", "r²SCAN single point with electric field gradients (8 atoms, 800 k-points, 800 eV cutoff): 85 s on 4 vCPUs (AMD EPYC).", "r²SCAN single point (8 atoms, 392 k-points): 22 s on 4 vCPUs (Intel Xeon).", "Together these used 18 vCPU-minutes."]}}